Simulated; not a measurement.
{"formula": "K3Tl3PtO8", "space_group": "R-3m", "property": "band gap", "method": {"name": "HSE06, without phonons or spin–orbit coupling, but for the values that name the coupling", "program": "dft", "known_error": "We have no test on such crystals, and in our tests on nine compounds of Pd, Pt or Ir without moments, none an oxide, fluoride or chloride, HSE06 missed the measured gap by 0.3 eV on average, either way."}, "notes": ["The change that spin–orbit coupling makes to the gap is from HSE06 made self-consistent with it.", "Coordinates of k are in the reciprocal axes of the conventional cell."], "structure": {"cell": {"a": 6.751, "c": 18.43}, "sites": [["K", "9d", 0.5, 0, 0.5], ["Tl", "9e", 0.5, 0, 0], ["Pt", "3a", 0, 0, 0], ["O", "6c", 0, 0, 0.2681], ["O", "18h", 0.1473, 0.8527, 0.0582]], "relaxed_in": "r²SCAN", "starting_structure": "a guess, made by putting other elements into another crystal's structure, and relaxing or resizing it with learned potentials"}, "values": {"band_gap_eV": 2.18, "gap_type": "indirect", "valence_top_at": "zone-boundary point k = (0, 0, 1.5)", "conduction_bottom_at": "Γ", "least_direct_gap_eV": 2.28, "least_direct_gap_at": "Γ", "band_gap_with_spin_orbit_eV": 2.06, "least_direct_gap_with_spin_orbit_eV": 2.16}, "ground_state": {"method": "r²SCAN", "program": "dft", "energy_above_hull_meV_per_atom": 0, "band_gap_eV": 1.36, "band_gap_with_spin_orbit_eV": 1.24, "magnetic_order": "none"}, "run_times": {"this_property": ["HSE06 single point with band energies, 2 runs (15 atoms, bands at 1 k-point): 6 s (16 k-points) and 14 s (4×4×4 k-mesh) on 16 vCPUs (AMD EPYC).", "HSE06+SOC single point with band energies (15 atoms, 16 k-points, bands at 1 k-point): 41 s on 16 vCPUs (AMD EPYC).", "Together these used 16 vCPU-minutes."]}}